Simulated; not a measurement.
{"formula": "USn2Se4", "space_group": "Pbam", "property": "magnetic ground state among collinear orders", "method": {"name": "r²SCAN+rVV10", "program": "dft", "known_error": "On compounds of Ce, Yb and the actinides in our tests, it told rightly whether a magnet has a net moment or is an antiferromagnet in 29 of 41, and gave moments to 30 of 43 that have no magnetic order. Its competing phases and elements may have used any of our builds. Put on one zero, their energies agreed within 0.13 meV per atom in nine of ten, but about one magnetic run in fifty ended in another state."}, "notes": ["The moments are spins alone, and a site's is that within a sphere whose radius is about 0.4 of its atom's shortest bond.", "A label such as Se1 counts that element's sites, in the structure's order.", "The values with spin–orbit coupling rest on a further run, with no atom moved and the spins started along c. All the others leave it out. A small change in an actinide's spin doesn't show that the coupling matters little.", "A partly filled 5f shell has several states in r²SCAN, and a calculation can end in one that is up to 0.1 eV per atom above the lowest, with another gap and another ranking of the magnetic orders.", "The moments on uranium are the spins alone, without the orbital moment, which opposes the spin and is usually as large or larger. The real moments on uranium, and their order, may be quite different, or they may vanish.", "r²SCAN puts the filled 5f levels of uranium too high and the empty ones too low, so the real gap may be much wider than r²SCAN's.", "With spin–orbit coupling a gap in r²SCAN+rVV10 is usually too narrow, so it needn't be nearer the real one than the gap without."], "caution": "Some of these results are doubtful; see the notes after them.", "structure": {"cell": {"a": 7.88, "b": 13.058, "c": 4.151}, "sites": [["U", "2a", 0, 0, 0], ["Sn", "4h", 0.1575, 0.3418, 0.5], ["Se", "4g", 0.1193, 0.7965, 0], ["Se", "4h", 0.2389, 0.0421, 0.5]], "relaxed_in": "r²SCAN+rVV10", "starting_structure": "a calculated one from the Alexandria database"}, "values": {"magnetic_order": "ferromagnetic", "kind_of_order_is_decided_in_this_method": false, "net_moment_μB_per_formula_unit": 2.0, "magnetisation_T": 0.11, "site_moments_μB": {"U": 2.0, "Se1": -0.05, "Se2": -0.05}, "with_spin_orbit": {"sizes_of_spin_moments_μB": {"U": 1.88}, "net_spin_moment_μB_per_formula_unit": 1.91}, "without_it_on_the_same_k_points": {"sizes_of_spin_moments_μB": {"U": 2.0}, "net_spin_moment_μB_per_formula_unit": 2.0}, "list_of_orders": [{"order": "spins opposed in none of the U–U pairs at 4.15 Å and half at 7.63 Å", "energy_meV_per_magnetic_atom": -57}, {"order": "spins opposed in none of the U–U pairs at 4.15 Å and all at 7.63 Å", "energy_meV_per_magnetic_atom": -57}, {"order": "spins opposed in all of the U–U pairs at 4.15 Å and all at 7.63 Å", "energy_meV_per_magnetic_atom": -46}, {"order": "spins opposed in all of the U–U pairs at 4.15 Å and half at 7.63 Å", "energy_meV_per_magnetic_atom": -46}, {"order": "parallel spins", "energy_meV_per_magnetic_atom": 0}]}, "ground_state": {"method": "r²SCAN+rVV10", "program": "dft", "energy_above_hull_meV_per_atom": 39}, "notes_on_the_results": {"notes": ["By their coarse meshes of k-points, the list's energies can be several meV off.", "The magnetic order is undecided, since the lowest states are too close to rank with confidence. One of them has opposed spins and no net moment, and the values are for another.", "This is the lowest state found from seven collinear starts. The list's distances and energies, per U, are from rougher runs with fewer k-points, on the structure relaxed from parallel spins. With the two compared states relaxed and with the full k-points, the best other state lies 0.3 meV per U higher. The list leaves out further states, from −46 up. In the list, the state at 0 is a metal.", "Started afresh as the opposed orders were, parallel spins lie at −57 meV per U too, with another filling of the orbitals. So the differences from parallel spins in the list aren't couplings of the spins, and the order is in doubt."]}}